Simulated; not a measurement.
{"material": "amorphous Zr₄₈Ta₂₅Si₁₆Y₁₁ oxide", "family": "amorphous high-κ oxides", "design": {"base": "Zr", "second": "Y", "second_percent": 11, "third": "Ta", "third_percent": 25, "fourth": "Si", "fourth_percent": 16, "nitrogen": 0}, "nominal_atomic_percent": {"O": 67.43, "Si": 5.21, "Ta": 8.14, "Y": 3.58, "Zr": 15.64}, "method": "One cell of this glass, which learned potentials quenched from the melt and DFT then relaxed. One cell's values scatter about the glass's. Springs kept the hot anions from pairing. So fast a quench leaves more disorder than a real glass has, and the composition may really crystallise or unmix. VASP then calculated the cells in r²SCAN+rVV10 at one k-point, without spin. A cell counts as relaxed if no force is over 0.15 eV/Å. A learned potential proposes how the ions follow a strain or a field, and directions in which it slides are pinned. That can leave one cell's modulus a fifth too high. The moduli are Voigt's averages, an upper bound. Neighbours are counted within 1.32 times the cation's usual distance to its three nearest anions, and their means are over the cations. The mean bond length averages each kind of bond's median. The formation energy is from the elements' crystals and molecules, whose runs had their own cutoff and k-meshes, with no correction. The electrons' responses are plain r²SCAN's. The spectrum is of independent electrons on a finer mesh, with the empty bands raised by HSE06's shift. Tauc's line is fitted where α is 30,000 to 200,000 per cm, and no gap is given where it ends well below the cells' lowest transitions. The index is at 633 nm, from ε∞ in a finite field, with that spectrum's dispersion.", "check_against_measurements": {"summary": "Against measurements on dense films and bulk glasses of oxides and oxynitrides, this method's mean error, and its root-mean-square error in a change, were: density 1% low and 5% (45 cases); Young's modulus 18% low and 21% (29 cases); index 1% high and 3% (34 cases); dielectric constant κ 3% low and 37% (76 cases); Tauc gap 13% low and 23% (31 cases, and 1 with no value). Over amorphous materials of all sorts, they were 1% high and 2% for 50 bond lengths, and 1% high and 13% for 53 coordination numbers. No formation energy or thermal conductivity was compared.", "properties": {"density": {"bar": "met", "least_change_taken_as_resolved": "12%"}, "Young's modulus": {"bar": "missed, with an error in a change of 21% (23% among films), against a bar of 11% and 64% for predicting no change", "least_change_taken_as_resolved": "26%"}, "refractive index": {"bar": "missed, with an error in a change of 4.1% among films, against a bar of 3.5% and 19% for predicting no change", "least_change_taken_as_resolved": "7%"}, "dielectric constant κ": {"bar": "missed, with an error in a change of 37% (45% among films), against a bar of 15% and 90% for predicting no change", "least_change_taken_as_resolved": "57%"}, "Tauc gap": {"bar": "missed, with an error in a change of 23%, against a bar of 9% and 39% for predicting no change", "least_change_taken_as_resolved": "26%"}, "mean bond length": {"bar": "missed, with an error in a change of 2.7% among films, against a bar of 2% and 22% for predicting no change", "least_change_taken_as_resolved": "4%"}, "mean coordination number": {"bar": "missed, with an error in a change of 13% (15% among films), against a bar of 10% and 69% for predicting no change", "least_change_taken_as_resolved": "17%"}}}, "known_limit": "In the comparison with measurements, five of nine films with much La or Zr had a calculated κ of 1.6 to 1.8 times the measured one, though two of LaLuO₃ had a third too little. So a rise in κ that comes from adding either may not be real.", "atoms_in_the_cell": {"O": 69, "Si": 5, "Ta": 9, "Y": 3, "Zr": 16}, "density_g_per_cm3": 5.858, "youngs_modulus_gpa": 106.577, "mean_coordination": 5.939, "mean_bond_length_angstrom": 2.054, "formation_energy_ev_per_atom": -3.367, "bulk_modulus_gpa": 92.836, "shear_modulus_gpa": 40.72, "failures": [], "structure_from_the_learned_potential": {"cubic_cell_side_angstrom": 10.968, "positions_angstrom": {"O": [[1.783, 0.245, 2.444], [5.476, 5.436, 0.018], [7.169, 2.836, 5.05], [5.683, 6.265, 3.566], [10.726, 3.252, 8.898], [2.846, 2.024, 0.524], [5.265, 2.508, 10.719], [10.914, 2.004, 4.117], [8.999, 6.335, 7.551], [1.78, 7.882, 9.133], [1.06, 3.282, 1.864], [2.936, 10.895, 8.219], [9.751, 8.962, 7.323], [2.829, 5.962, 7.436], [4.116, 7.108, 9.413], [5.953, 0.178, 6.329], [5.686, 5.581, 7.123], [10.037, 10.946, 2.052], [4.396, 9.61, 9.818], [0.437, 7.06, 3.339], [2.208, 10.122, 10.914], [5.363, 2.787, 7.334], [0.203, 0.816, 10.721], [7.717, 2.122, 9.723], [10.419, 6.005, 0.731], [8.374, 9.257, 0.734], [2.689, 9.616, 4.318], [6.377, 9.42, 2.224], [8.664, 4.983, 9.99], [7.513, 9.539, 9.212], [0.543, 1.142, 6.482], [4.372, 10.934, 1.145], [3.429, 8.306, 2.144], [4.633, 0.6, 3.623], [8.477, 9.054, 3.813], [7.433, 8.901, 6.509], [7.078, 0.776, 0.93], [0.97, 4.537, 4.033], [0.118, 8.694, 0.955], [4.902, 8.716, 7.022], [7.319, 3.453, 1.074], [4.561, 4.397, 4.989], [0.261, 6.77, 5.902], [5.73, 0.522, 9.348], [2.265, 2.036, 9.176], [2.467, 2.248, 3.794], [0.461, 5.709, 8.728], [6.818, 6.984, 9.113], [3.055, 0.736, 5.849], [8.1, 3.486, 7.538], [8.605, 0.814, 6.813], [9.602, 7.818, 9.579], [8.136, 6.724, 1.538], [4.676, 2.895, 2.233], [3.167, 6.631, 4.476], [5.618, 8.008, 0.261], [3.571, 5.117, 2.376], [3.814, 4.469, 9.175], [8.552, 0.597, 4.243], [5.737, 8.948, 4.622], [2.374, 6.687, 0.242], [0.037, 9.812, 4.872], [1.751, 8.644, 6.729], [9.609, 4.23, 5.728], [8.258, 6.47, 4.558], [9.411, 4.591, 2.858], [2.828, 3.191, 6.674], [2.028, 4.427, 10.78], [9.94, 3.199, 0.513]], "Si": [[4.222, 5.56, 3.838], [5.933, 9.539, 6.13], [5.581, 6.791, 10.132], [1.014, 3.037, 3.456], [6.855, 2.216, 0.108]], "Ta": [[0.628, 10.568, 1.048], [2.298, 5.874, 9.389], [9.548, 7.736, 0.477], [4.148, 4.591, 7.287], [2.133, 1.557, 7.319], [3.548, 1.461, 2.233], [9.443, 4.538, 8.418], [8.894, 4.557, 1.061], [8.116, 8.077, 8.215]], "Y": [[4.857, 2.092, 5.25], [7.199, 4.904, 5.776], [1.366, 5.599, 1.91]], "Zr": [[7.19, 7.533, 3.177], [3.334, 8.435, 0.215], [0.778, 2.747, 10.645], [6.37, 9.949, 10.823], [1.424, 0.299, 4.627], [8.162, 10.654, 2.466], [6.906, 1.584, 7.964], [4.146, 4.049, 0.519], [3.746, 0.68, 10.051], [10.2, 5.695, 4.457], [4.499, 9.598, 3.162], [1.662, 7.897, 4.744], [0.223, 7.559, 7.728], [9.126, 10.004, 5.557], [3.281, 8.907, 8.051], [9.043, 2.259, 5.436]]}}, "structure_relaxed_by_dft": {"cubic_cell_side_angstrom": 10.924, "positions_angstrom": {"O": [[1.849, 0.166, 2.423], [5.466, 5.384, 0.005], [7.207, 2.884, 5.047], [5.599, 6.265, 3.505], [10.694, 3.208, 8.845], [2.826, 2.034, 0.546], [5.231, 2.479, 10.675], [10.89, 2.009, 4.098], [8.882, 6.294, 7.501], [1.793, 7.879, 9.157], [0.991, 3.317, 1.828], [2.979, 10.877, 8.099], [9.738, 8.951, 7.318], [2.784, 6.017, 7.393], [4.103, 7.071, 9.353], [5.959, 0.182, 6.222], [5.591, 5.613, 7.054], [10.067, 10.789, 2.143], [4.386, 9.558, 9.738], [0.361, 7.043, 3.324], [2.204, 10.152, 10.788], [5.264, 2.792, 7.234], [0.127, 0.792, 10.732], [7.682, 2.141, 9.69], [10.397, 5.95, 0.744], [8.384, 9.2, 0.759], [2.749, 9.591, 4.405], [6.364, 9.386, 2.211], [8.66, 4.983, 9.97], [7.479, 9.497, 9.223], [0.482, 1.059, 6.432], [4.412, 10.855, 1.066], [3.254, 8.336, 2.11], [4.625, 0.518, 3.601], [8.442, 9.016, 3.84], [7.446, 8.888, 6.48], [7.07, 0.775, 0.943], [1.002, 4.53, 4.024], [0.206, 8.596, 0.89], [4.941, 8.675, 7.007], [7.252, 3.457, 1.098], [4.424, 4.374, 4.968], [0.249, 6.763, 5.895], [5.723, 0.516, 9.28], [2.206, 1.967, 9.171], [2.464, 2.226, 3.67], [0.439, 5.698, 8.698], [6.796, 6.957, 9.103], [3.039, 0.921, 5.791], [8.038, 3.493, 7.554], [8.57, 0.832, 6.806], [9.586, 7.78, 9.526], [8.117, 6.661, 1.536], [4.737, 2.843, 2.248], [3.086, 6.629, 4.389], [5.534, 7.963, 0.3], [3.545, 5.044, 2.348], [3.773, 4.458, 9.101], [8.558, 0.609, 4.242], [5.736, 8.838, 4.595], [2.446, 6.595, 0.25], [0.089, 9.734, 4.812], [1.733, 8.636, 6.722], [9.673, 4.211, 5.84], [8.22, 6.405, 4.552], [9.375, 4.517, 2.899], [2.543, 3.319, 6.752], [1.999, 4.383, 10.71], [9.842, 3.155, 0.497]], "Si": [[4.156, 5.54, 3.805], [5.943, 9.493, 6.077], [5.546, 6.757, 10.104], [1.021, 3.038, 3.411], [6.827, 2.213, 0.125]], "Ta": [[0.646, 10.484, 1.048], [2.297, 5.829, 9.354], [9.535, 7.68, 0.474], [4.059, 4.592, 7.174], [2.047, 1.597, 7.286], [3.599, 1.414, 2.182], [9.436, 4.528, 8.39], [8.845, 4.536, 1.096], [8.081, 8.069, 8.201]], "Y": [[5.002, 2.09, 5.109], [7.242, 4.939, 5.907], [1.369, 5.613, 1.914]], "Zr": [[7.166, 7.474, 3.188], [3.26, 8.417, 0.164], [0.744, 2.713, 10.623], [6.304, 9.908, 10.831], [1.473, 0.315, 4.589], [8.156, 10.599, 2.478], [6.868, 1.61, 7.935], [4.116, 4.029, 0.511], [3.729, 0.673, 9.957], [10.18, 5.642, 4.47], [4.464, 9.485, 3.155], [1.587, 7.916, 4.721], [0.251, 7.563, 7.728], [9.143, 9.975, 5.556], [3.298, 8.869, 7.997], [9.078, 2.261, 5.435]]}}, "run_times": ["melt and quench on the learned potential PET-MAD-S 1.6 (with VASP's single points, to correct its pressure), 6 runs (98 to 104 atoms): 3,625 to 7,490 s each on 4 vCPUs (AMD EPYC, Intel Xeon).", "r²SCAN+rVV10 relaxation in VASP, 6 runs (98 to 104 atoms): 635 to 1,349 s each on 16 vCPUs (AMD EPYC, Intel Xeon).", "r²SCAN response to a field in VASP, 4 runs (98 to 104 atoms): 2,151 to 4,198 s each on 16 vCPUs (AMD EPYC).", "r²SCAN+rVV10 force constants in VASP, 4 runs (98 to 104 atoms): 710 to 919 s each on 16 vCPUs (AMD EPYC).", "r²SCAN+rVV10 elastic constants in VASP, 6 runs (98 to 104 atoms): 783 to 1,534 s each on 16 vCPUs (AMD EPYC, Intel Xeon).", "HSE06 levels in VASP, 4 runs (98 to 104 atoms): 182 to 401 s each on 16 vCPUs (AMD EPYC, Intel Xeon).", "r²SCAN optical spectrum in VASP, 4 runs (98 to 104 atoms): 781 to 982 s each on 16 vCPUs (AMD EPYC).", "r²SCAN response to a field in VASP (again, by damped steps, as the Born charges had missed their sum rule) (104 atoms): 2,603 s on 16 vCPUs (AMD EPYC)."]}